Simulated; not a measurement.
{"formula": "Mg2SnSiP4", "space_group": "I-4", "property": "doping limits", "method": {"name": "r²SCAN supercells of the charged native defects, at one k-point, corrected for their size, and set against HSE06's band edges", "program": "VASP 6.6.1, with our DFT code for the band edges and the permittivity, and pydefect 0.10.1 for the correction", "known_error": "Where two crystals' limits differed by 0.75 eV or more, the one with the lower value had reached the higher measured carrier density in 26 of 26 p-type pairs, mostly against three oxides, and 36 of 47 n-type ones, and in wide gaps the limits can be too hopeful by 0.7 eV or more."}, "notes": ["The limits are from vacancies of Mg, Sn, Si and P; the vacancy of a whole SiP₄ ion; interstitial Mg, Sn, Si and P; the antisites P on Mg, P on Si, P on Sn, Mg on P, Si on Mg, Sn on Mg, Mg on Si, Mg on Sn, Si on P, Sn on P and Sn on Si. Net charges are in brackets, with any spin. With its electrons paired, each is taken at its usual charges, or, if it has none, at growing charges of both signs, up to one that is too great for it, and beyond 4 only as far as its ions' full charges lead. Unpaired electrons are tried where one of those states has a level for them. A listed state needn't be the defect's stable one anywhere in the gap, and at a high charge may include carriers that the host traps beside it. No molecular ion was calculated as an interstitial. The supercell has 48 atoms, and its images lie 10.7 Å apart. There, at one mean-value k-point, away from Γ, VASP relaxed 87 defect structures with PBEsol, and then, with r²SCAN, each defect's best at each charge that it held. A relaxation stops, often at its first step in the second functional, once it is predicted to gain under 4 meV more in the first or 8 meV in the second, and that gain is counted. One that runs out of steps may have up to 50 meV left. The size correction (after Kumagai and Oba) uses a static permittivity of 10.3 to 10.9 by axis.", "A limit is the Fermi level at which the first of these native defects costs nothing, and says nothing of whether a dopant dissolves or is shallow.", "The remaining notes are on the crystal's structure and ground state.", "The gap in r²SCAN is typically 20 to 30% too narrow, by our tests."], "structure": {"cell": {"a": 5.8, "c": 10.888}, "sites": [["Mg", "2a", 0, 0, 0], ["Mg", "2c", 0, 0.5, 0.25], ["Sn", "2b", 0, 0, 0.5], ["Si", "2d", 0, 0.5, 0.75], ["P", "8g", 0.2287, 0.273, 0.8661]], "relaxed_in": "r²SCAN", "starting_structure": "a calculated one from the Open Quantum Materials Database"}, "values": {"host_band_gap_eV": 2.34, "p_type_limit_above_valence_band_eV": 0.75, "n_type_limit_below_conduction_band_eV": 0.27, "growth_for_these_limits": "the best for each doping"}, "ground_state": {"method": "r²SCAN", "program": "our DFT code", "energy_above_hull_meV_per_atom": 4, "magnetic_order": "none"}, "notes_on_the_results": {"notes": ["Aligned by the mean electrostatic potential, HSE06's valence-band top lies 0.29 eV below r²SCAN's, and its conduction-band bottom 0.08 eV above r²SCAN's, whose gap is 1.97 eV with the supercell's settings. These values leave out spin–orbit coupling, which hardly changes the ground state's gap. The chemical potentials are bounded by the crystal's competing phases, calculated in our DFT code with r²SCAN at 0 K. Any lower form of its own formula is ignored. These energies put the crystal 4 meV per atom above its competing phases of other formulas, which is within the functional's error, so it is taken as level with them, which narrows the chemical potentials' range or fixes them.", "p-type limit: 0.75 eV, counted from the valence-band top into the gap. With the Fermi level there, Sn on Mg (2+) costs nothing. This is with chemical potentials, counted from the elements at 0 K, of −1.25 eV for Mg, −0.04 eV for Sn, −0.48 eV for Si and −0.19 eV for P, in equilibrium with solid MgSiP₂ from the Materials Project, solid MgSnP₂ from the Materials Project, solid Mg₃P₂ from the Materials Project and solid MgP₄ from the Materials Project.", "In that growth, with the Fermi level at the valence-band top, the formation energies, in the order in which the donors would pin it, are −1.50 eV for Sn on Mg (2+), −1.01 eV for Si on Mg (2+), −0.29 eV for P on Si (+), −0.49 eV for interstitial Mg (2+), 0.01 eV for P on Sn (+), 0.06 eV for P on Mg (3+), 0.07 eV for Sn on Mg (+, spin 1/2), 0.79 eV for interstitial Si (4+), 0.55 eV for P on Mg (2+, spin 1/2), 0.98 eV for the P vacancy (3+), 1.10 eV for interstitial Sn (3+, spin 1/2), 1.14 eV for interstitial P (3+), 1.65 eV for interstitial Sn (4+), 0.49 eV for Si on Mg (+, spin 1/2), 1.52 eV for Mg on P (3+), 1.01 eV for interstitial P (2+, spin 1/2), 2.09 eV for Mg on P (4+, spin 1/2), 1.06 eV for the P vacancy (2+, spin 1/2), 2.99 eV for Mg on P (5+), 1.61 eV for interstitial Sn (2+), 1.79 eV for Mg on P (2+, spin 1/2), 6.52 eV for the SiP₄ vacancy (7+, spin 1/2), 7.57 eV for the SiP₄ vacancy (8+), 1.15 eV for P on Mg (+), 1.19 eV for the P vacancy (+), 1.22 eV for interstitial P (+), 2.44 eV for Mg on P (+) and 2.92 eV for interstitial Sn (+, spin 1/2). Where a defect costs more at a greater charge, by these energies it never takes that charge with the Fermi level in the gap. Sn on Mg (2+) has 4 P at 2.56 Å, where Mg had 4 P at 2.53 Å.", "n-type limit: 0.27 eV, counted from the conduction-band bottom into the gap. With the Fermi level there, Mg on Sn (2−) costs nothing. By HSE06's edges that is too near the edge to tell whether n-type doping is hindered. This is with chemical potentials, counted from the elements at 0 K, of −1.32 eV for Mg, 0.00 eV for Sn, −0.45 eV for Si and −0.17 eV for P, in equilibrium with elemental Sn, solid MgSiP₂ from the Materials Project, solid MgSnP₂ from the Materials Project and solid MgP₄ from the Materials Project.", "In that growth, with the Fermi level at the conduction-band bottom, the formation energies, in the order in which the acceptors would pin it, are −0.54 eV for Mg on Sn (2−), −0.25 eV for Mg on Si (2−), 0.19 eV for the Mg vacancy (2−), 2.24 eV for the Sn vacancy (4−), 2.39 eV for the Si vacancy (4−), 2.24 eV for the Sn vacancy (3−, spin 1/2), 2.38 eV for the Si vacancy (3−, spin 1/2), 2.62 eV for the P vacancy (3−), 1.77 eV for interstitial P (2−, spin 1/2), 2.02 eV for the P vacancy (2−, spin 1/2), 4.10 eV for interstitial P (4−, spin 1/2), 3.22 eV for interstitial P (3−), 1.08 eV for Mg on Si (−, spin 1/2), 1.12 eV for Mg on Sn (−, spin 1/2), 1.27 eV for Sn on P (−), 1.35 eV for Si on P (−), 1.36 eV for the Mg vacancy (−, spin 1/2), 1.48 eV for interstitial P (−), 4.72 eV for Mg on P (3−), 1.68 eV for the P vacancy (−), 3.95 eV for Mg on P (2−, spin 1/2) and 3.78 eV for Mg on P (−). Where a defect costs more at a greater charge, by these energies it never takes that charge with the Fermi level in the gap. Mg on Sn (2−) has 4 P at 2.50 Å, where Sn had 4 P at 2.52 Å.", "Interstitial Si (3+) is left out, since it doesn't hold that charge here, and takes electrons from the valence band or from distant atoms. Sn on Si (2−) and Sn on Si (−) are left out, since each doesn't hold that charge here, and gives electrons to the conduction band or to distant atoms. Whether a defect holds a charge was tested only in PBEsol or r²SCAN, so a state that is left out might be held with the Fermi level between r²SCAN's band edge and HSE06's. A hole or an electron in a wide orbital that is made of a band's own states is taken to move with that band's edge from r²SCAN to HSE06. The formation energies above include that change, which is 0.15 eV for the P vacancy (3−), 0.08 eV for the P vacancy (2−, spin 1/2), 0.15 eV for Mg on P (3−) and 0.29 eV for Mg on Sn (−, spin 1/2)."]}, "run_times": {"this_property": ["Our DFT code, r²SCAN single point (8 atoms, 4×4×4 k-mesh): 6 s on 4 vCPUs (AMD EPYC).", "Our DFT code, HSE06 single point with band energies (8 atoms, 4×4×4 k-mesh, bands at 2 k-points): 41 s on 16 vCPUs (AMD EPYC).", "Our DFT code, r²SCAN single point with band energies (8 atoms, 5×5×5 k-mesh, bands at 4 k-points): 9 s on 4 vCPUs (AMD EPYC).", "Our DFT code, r²SCAN DFPT Γ-point phonons, permittivity and Born charges with their ground state (8 atoms, 75 k-points, further k-points of its own for the field's response): 23 s on 16 vCPUs (AMD EPYC).", "pydefect, finite-size charge corrections, 137 runs: 2 to 4 s each on 4 vCPUs (AMD EPYC), summing to 5.4 min.", "Its runs, timed or not, include those on the perfect crystal, and any on an element, but not those behind its hull of competing phases."]}}